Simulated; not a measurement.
{"formula": "CsScTe3O8", "space_group": "P-1", "property": "electric field gradients and quadrupole couplings", "method": {"name": "r²SCAN", "program": "dft", "known_error": "In our tests on 74 crystals, 83 quadrupole couplings of various elements lay typically 10% from the measured ones, and within 25% four times in five, though small ones can be far off."}, "notes": ["The gradients are for atoms at rest. Vzz is the tensor's principal value of largest size. A coupling is the size of eQVzz/h, for the isotope's tabulated quadrupole moment Q (Stone, IAEA, INDC(NDS)-0833, 2021). A site's number counts its element's sites in the structure's order.", "Spin–orbit coupling is left out, which can move the gradients at and beside Te. In our tests it moved some heavy elements' by next to nothing, and Bi's in Bi₂Se₃ by over half.", "The remaining notes are on the crystal's structure and ground state.", "The gap in r²SCAN is typically 20 to 30% too narrow, by our tests."], "caution": "Some of these results are doubtful; see the notes after them.", "values": {"sites": {"Cs": {"Vzz_1e21_V_per_m2": 5.4, "asymmetry": 0.7, "isotope": "133Cs", "quadrupole_coupling_size_MHz": 0.448, "highest_NQR_line_MHz": 0.091}, "Sc1": {"Vzz_1e21_V_per_m2": -1.15, "asymmetry": 0.98, "isotope": "45Sc", "quadrupole_coupling_size_MHz": 6.11, "highest_NQR_line_MHz": 1.17}, "Sc2": {"Vzz_1e21_V_per_m2": 1.51, "asymmetry": 0.19, "Vzz_axis": "at 67° to its shortest bond (to O)", "isotope": "45Sc", "quadrupole_coupling_size_MHz": 8.05, "highest_NQR_line_MHz": 1.72}, "Te1": {"Vzz_1e21_V_per_m2": -44.0, "asymmetry": 0.29}, "Te2": {"Vzz_1e21_V_per_m2": -52.4, "asymmetry": 0.52}, "Te3": {"Vzz_1e21_V_per_m2": -41.2, "asymmetry": 0.04}, "O1": {"Vzz_1e21_V_per_m2": 11.3, "asymmetry": 0.56, "isotope": "17O", "quadrupole_coupling_size_MHz": 7.01, "highest_NQR_line_MHz": 1.99}, "O2": {"Vzz_1e21_V_per_m2": 11.1, "asymmetry": 0.08, "isotope": "17O", "quadrupole_coupling_size_MHz": 6.89, "highest_NQR_line_MHz": 2.07}, "O3": {"Vzz_1e21_V_per_m2": 10.6, "asymmetry": 0.02, "isotope": "17O", "quadrupole_coupling_size_MHz": 6.53, "highest_NQR_line_MHz": 1.96}, "O4": {"Vzz_1e21_V_per_m2": 10.2, "asymmetry": 0.04, "isotope": "17O", "quadrupole_coupling_size_MHz": 6.3, "highest_NQR_line_MHz": 1.89}, "O5": {"Vzz_1e21_V_per_m2": 11.1, "asymmetry": 0.54, "isotope": "17O", "quadrupole_coupling_size_MHz": 6.85, "highest_NQR_line_MHz": 1.96}, "O6": {"Vzz_1e21_V_per_m2": 10.5, "asymmetry": 0.05, "isotope": "17O", "quadrupole_coupling_size_MHz": 6.49, "highest_NQR_line_MHz": 1.95}, "O7": {"Vzz_1e21_V_per_m2": 10.6, "asymmetry": 0.15, "isotope": "17O", "quadrupole_coupling_size_MHz": 6.54, "highest_NQR_line_MHz": 1.95}, "O8": {"Vzz_1e21_V_per_m2": 10.0, "asymmetry": 0.14, "isotope": "17O", "quadrupole_coupling_size_MHz": 6.2, "highest_NQR_line_MHz": 1.85}}}, "structure": {"cell": {"a": 5.813, "b": 7.789, "c": 11.317, "alpha": 79.83, "beta": 89.37, "gamma": 69.89}, "sites": [["Cs", "2i", 0.1793, 0.6135, 0.3372], ["Sc", "1a", 0, 0, 0], ["Sc", "1f", 0.5, 0, 0.5], ["Te", "2i", 0.0704, 0.8293, 0.6518], ["Te", "2i", 0.2187, 0.5143, 0.9203], ["Te", "2i", 0.4882, 0.0238, 0.1665], ["O", "2i", 0.1125, 0.4686, 0.1017], ["O", "2i", 0.1652, 0.7627, 0.9245], ["O", "2i", 0.17, 0.2176, 0.4305], ["O", "2i", 0.2314, 0.1251, 0.8989], ["O", "2i", 0.2279, 0.5787, 0.7339], ["O", "2i", 0.2771, 0.8978, 0.1418], ["O", "2i", 0.2918, 0.8202, 0.5312], ["O", "2i", 0.4225, 0.0722, 0.6702]], "relaxed_in": "r²SCAN", "starting_structure": "a guess, made by putting other elements into another crystal's structure, and relaxing or resizing it with learned potentials"}, "ground_state": {"method": "r²SCAN", "program": "dft", "energy_above_hull_meV_per_atom": 0, "magnetic_order": "none"}, "notes_on_the_results": {"notes": ["Where the asymmetry is near 1, Vzz's sign and axis say little."]}, "run_times": {"this_property": ["r²SCAN single point with electric field gradients (26 atoms, 100 k-points): 22 s on 16 vCPUs (Intel Xeon)."]}}